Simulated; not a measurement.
{"formula": "Rb3Bi2ZrTe6", "space_group": "C2/m", "property": "magnetic ordering temperature, exchange couplings and magnons", "method": {"name": "r²SCAN+rVV10 fit to collinear orders' energies, with a classical Monte Carlo", "program": "The DFT code and UppASD 6.0.2", "known_error": "On insulators in our tests, it came within a quarter of the measured ordering temperature for 8 of 17, and was mostly too high."}, "notes": ["These values belong to the calculated collinear order, which may well not be the real one, and another order would have others.", "The couplings are from the energies of collinear orders, with the relaxed crystal held. 10 runs were made, in cells of up to 24 atoms. The k-meshes have 24 to 30 points.", "The Curie–Weiss temperature is much rougher than an ordering temperature, and can have the wrong sign where couplings compete.", "A coupling's neighbours are the number of such pairs that an atom of its first site has, on average.", "With the same couplings, quantum spins S would have mean-field and Curie–Weiss temperatures (S + 1)/S times as large as these classical ones.", "The values leave out spin–orbit coupling.", "The remaining notes are on the crystal's structure and ground state.", "The ground state leaves out spin–orbit coupling, which may narrow or close its gap.", "Without spin–orbit coupling, the gap in r²SCAN+rVV10 of a compound of Pb, Bi or Po can be far wider than the real one, as it is in PbTe and Bi₂Te₃.", "r²SCAN+rVV10 can choose the wrong magnetic order, or give one to a crystal that really has none."], "caution": "Some of these results are doubtful; see the notes after them.", "values": {"curie_temperature_K": null, "mean_field_temperature_K": null, "curie_weiss_temperature_K": 23, "model_keeps_the_order": null, "magnon_bandwidth_meV": null, "mean_spins_with_what_they_induce_μB": {"Zr": 1.0}, "chief_couplings": [{"pair": "Zr–Zr", "distance_Å": 7.76, "neighbours": 2, "J_meV": -2.6}, {"pair": "Zr–Zr", "distance_Å": 7.88, "neighbours": 4, "J_meV": 2.78}]}, "structure": {"cell": {"a": 7.764, "b": 13.712, "c": 8.747, "beta": 107.74}, "sites": [["Rb", "2a", 0, 0, 0], ["Rb", "4g", 0, 0.3257, 0], ["Bi", "4h", 0, 0.1656, 0.5], ["Zr", "2d", 0, 0.5, 0.5], ["Te", "4i", 0.2557, 0, 0.7043], ["Te", "8j", 0.2228, 0.3403, 0.6963]], "relaxed_in": "r²SCAN+rVV10", "starting_structure": "a calculated one from the Alexandria database"}, "ground_state": {"method": "r²SCAN+rVV10", "program": "dft", "energy_above_hull_meV_per_atom": 45, "magnetic_order": "ferromagnetic", "kind_of_order_is_decided_in_this_method": false}, "notes_on_the_results": {"notes": ["They are fitted to E = −Σ J e·e over pairs of unit vectors, so a positive J favours parallel spins. There are 3 couplings, out to 8.7 Å, which take in those of longer bonds. Of the couplings, 1 is too small to tell from none, and taken as none. The fit misses the energies by 0.57 meV per spin, where those energies span 12 meV per spin. So large a misfit could hide weak couplings that matter, so the results are rough.", "All of one atom's couplings add up to: Zr +5.92 meV.", "Cooled in UppASD, the model ends in a spiral or canted state, 1.1 meV per spin below this order. That gain is 27.5% of the cooled state's energy. In that state the Zr–Zr pairs at 7.76 Å that are parallel in this order have a mean cosine of −0.38, and the Zr–Zr pairs at 7.88 Å that are parallel in this order have a mean cosine of +0.55. The gain is under twice what the fit misses its own energies by, so it doesn't show which state is really lower.", "In a classical Monte Carlo (UppASD) the cooled state orders at 9.9 K, against 32 K in mean field. Since that state isn't the collinear order that was calculated, neither of its temperatures is given as a value. In one direction its order has next to no stiffness, since its layers or chains are hardly coupled or since couplings cancel, and a lone layer or chain of such spins never quite orders. So the Monte Carlo's figure is only an estimate: the temperature at which the order spreads across the finite sample that was simulated, or across one of its layers. Whether and where the real crystal orders would depend on its anisotropy and on quantum fluctuations, which are left out.", "The remaining notes are on the crystal's structure and ground state.", "The magnetic order is undecided, since the lowest states are too close to rank with confidence.", "The gap depends on the order: in r²SCAN+rVV10 and on the same k-points, another state, with opposed spins and no net moment, has a gap that is 0.23 eV wider."]}, "run_times": {"this_property": ["r²SCAN+rVV10 single point, 10 runs (24 atoms, spin-polarised): from 10 s (24 k-points) to 37 s (30 k-points) on 16 vCPUs, summing to 3.2 min.", "UppASD, classical Heisenberg Monte Carlo temperature scan with the model's ground state (1 spin and 3 couplings per cell, supercells of some thousands of spins): 50 s on 16 vCPUs (Intel Xeon).", "Together these used 64 vCPU-minutes."]}}